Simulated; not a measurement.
{"formula": "IrS2", "space_group": "Pnma", "property": "an insulator's quasiparticle gap, with spin–orbit coupling", "method": {"name": "G₀W₀ with spin–orbit coupling, starting from the crystal as relaxed in r²SCAN", "program": "dft", "run_in": "G₀W₀ with spin–orbit coupling", "as_run": ["G₀W₀ from r²SCAN, by the DFT code, on the structure that r²SCAN relaxed in the DFT code, with the screening's full dependence on frequency and without phonons. Each band edge is then moved as spin–orbit coupling moves it in r²SCAN."], "by_quantity": ["band gap, least direct gap: G₀W₀ from r²SCAN, plus r²SCAN's shift by spin–orbit coupling"], "in_general": "One step of many-body perturbation theory corrects the band edges, usually r²SCAN's. With elements beyond Ni, each then moves as spin–orbit coupling moves it in r²SCAN. Excitons and phonons are left out. On 23 heavy-atom crystals it missed measured gaps by 0.2 eV on average and 0.9 at worst, mostly too wide. Beyond those, CsF's was 0.8 too narrow. Those tests extrapolated the basis, where this calculation takes the DFT code's correction for it, and their errors needn't hold where compact d or f levels form a band edge. The DFT code calculates the quasiparticle levels, and r²SCAN's with and without the coupling. Our own scripts extrapolate the first in k-points, apply the DFT code's correction for the incomplete basis, interpolate them onto the crystal's denser bands, and add the coupling's effect.", "caveats": ["No parameter was fitted to measurement, but r²SCAN is G₀W₀'s usual start here because it came nearest to measured gaps in tests, which may have included this crystal."]}, "notes": ["G₀W₀ from r²SCAN, by the DFT code, on the structure that r²SCAN relaxed in the DFT code, with the screening's full dependence on frequency and without phonons. Each band edge is then moved as spin–orbit coupling moves it in r²SCAN."], "caution": "Some of these results are doubtful; see the notes after them.", "values": {"band_gap_by_G₀W₀_plus_r²SCAN's_shift_by_spin–orbit_coupling_in_eV": 1.01, "least_direct_gap_by_G₀W₀_plus_r²SCAN's_shift_by_spin–orbit_coupling_in_eV": 1.07, "excess_of_the_least_direct_gap_over_the_band_gap_by_G₀W₀_plus_r²SCAN's_shift_by_spin–orbit_coupling_in_eV": 0.06}, "structure": {"cell": {"a": 19.947, "b": 3.58, "c": 5.655}, "sites": [["Ir", "4c", 0.0773, 0.25, 0.0733], ["Ir", "4c", 0.3039, 0.25, 0.0588], ["S", "4c", 0.1236, 0.25, 0.4531], ["S", "4c", 0.2633, 0.25, 0.6793], ["S", "4c", 0.3591, 0.25, 0.4366], ["S", "4c", 0.4914, 0.25, 0.7232]], "relaxed_in": "r²SCAN", "starting_structure": "a measured one from the Crystallography Open Database"}, "notes_on_the_results": {"notes": ["Band gap in G₀W₀, with spin–orbit coupling: 1.01 eV, indirect, from a point near k = (0, 0.14, 0.17) to Γ. The least direct gap is 1.07 eV, at Γ. Here k is in the reciprocal axes of the conventional cell. Without the coupling the band gap is 1.01 eV. The steps and the error that follow are of that gap.", "In r²SCAN, G₀W₀'s two edge states lie 0.65 eV apart. With bare exact exchange in place of r²SCAN's exchange and correlation they would lie 5.9 eV apart, so screening takes back 4.9 eV. The quasiparticles' weights Z are 0.75 at the top and 0.76 at the bottom.", "Convergence: 30 k-points, with the screening and the empty bands cut off at 100 eV, give an unconverged 0.98 eV between the final edge states. Extrapolating the mesh, from 18 and 30 points, changes that by +0.02 eV. The DFT code's own correction for the incomplete basis, taken from two further runs on that finer mesh, one without it and one with it and with the program's own choice of bands and screening cutoff, changes those states' separation by +0.01 eV. An edge lies between the mesh's points, where the correction is interpolated. The numerical error is about ±0.25 eV, mostly from the basis. That error's share from the basis isn't measured for this crystal, but is taken as 40% of the correction, and at least 0.25 eV.", "The compact d levels of Ir converge very slowly with the basis in GW, so where they form a band edge, the gap rests on the DFT code's correction for that basis, and may be off by a few tenths of an eV. But its accuracy isn't established for Ir, where the error may be larger."], "on_the_method": {"caveats": ["The compact d levels of Ir converge very slowly with the basis in GW, so where they form a band edge, the gap rests on the DFT code's correction for that basis, and may be off by a few tenths of an eV. But its accuracy isn't established for Ir, where the error may be larger.", "An edge lies between the mesh's points, where the correction is interpolated. The numerical error is about ±0.25 eV, mostly from the basis. That error's share from the basis isn't measured for this crystal, but is taken as 40% of the correction, and at least 0.25 eV."], "uncertainty_of_the_calculation": {"band gap": "0.25 eV"}}}, "run_times": {"this_calculation": ["G₀W₀@r²SCAN quasiparticle energies with their ground state (24 atoms, 18 k-points, 1,033 bands, 100 eV screening cutoff): 20 min on 16 vCPUs (AMD EPYC).", "G₀W₀@r²SCAN quasiparticle energies with their ground state (24 atoms, 30 k-points, 1,033 bands, 100 eV screening cutoff): 21 min on 60 vCPUs (AMD EPYC).", "G₀W₀@r²SCAN quasiparticle energies without the basis correction, with their ground state (24 atoms, 30 k-points, 1,033 bands, 100 eV screening cutoff): 83 s on 16 vCPUs (Intel Xeon).", "G₀W₀@r²SCAN quasiparticle energies with the basis correction, with their ground state (24 atoms, 30 k-points, 645 bands, 100 eV screening cutoff): 73 s on 16 vCPUs (Intel Xeon).", "r²SCAN single point with band energies (24 atoms, 56 k-points, bands at 13 k-points): 9 s on 16 vCPUs (AMD EPYC).", "r²SCAN single point with band energies (24 atoms, 56 k-points, bands at 5 k-points): 30 s on 4 vCPUs (Intel Xeon).", "r²SCAN+SOC single point with band energies (24 atoms, 36 k-points, with a search for the band edges over many further k-points): 14 min on 16 vCPUs (AMD EPYC).", "Together these used 31 vCPU-hours."]}}